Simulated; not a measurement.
{"formula": "W3Se4S2", "space_group": "P-6m2", "property": "point defect", "of": {"defect": "W vacancy", "site": ["W", "2h", "1/3", "2/3", 0.3197]}, "method": {"name": "HSE06 supercell at one k-point, with the atoms held where r²SCAN+rVV10 left them after a search in PBEsol, and corrected for its size", "program": "VASP 6.6.1, with our DFT code for the band gap and the permittivities, and pydefect 0.10.1 for the correction"}, "notes": ["Charges from +2 to −4 were calculated, in a supercell of 81 atoms whose images lie 9.8 Å apart. There, at one mean-value k-point, away from Γ, VASP relaxed 45 defect structures with PBEsol, and then, with r²SCAN+rVV10, the best at each charge that the defect held. A relaxation stops, often at its first step in the second functional, once it is predicted to gain under 4 meV more in the first or 8 meV in the second, and that gain is counted. One that runs out of steps may have up to 50 meV left. The size correction (after Kumagai and Oba) uses a static permittivity of 5.3 to 13.9 by axis. Of two sites it is on the one that is lowest at a charge of −4, by 0.28 eV in PBEsol. Its other charges were started only there, and on another site its levels may differ.", "The remaining notes are on the crystal's structure and ground state.", "With spin–orbit coupling a gap in r²SCAN+rVV10 is usually too narrow, so it needn't be nearer the real one than the gap without."], "caution": "Some of these results are doubtful; see the notes after them.", "structure": {"cell": {"a": 3.253, "c": 20.001}, "sites": [["W", "1a", 0, 0, 0], ["W", "2h", "1/3", "2/3", 0.3197], ["Se", "2g", 0, 0, 0.2356], ["Se", "2g", 0, 0, 0.4038], ["S", "2h", "1/3", "2/3", 0.0768]], "relaxed_in": "r²SCAN+rVV10", "starting_structure": "a calculated one from the Alexandria database"}, "values": {"stable_charges": null, "transition_levels": null}, "ground_state": {"method": "r²SCAN+rVV10", "program": "our DFT code", "energy_above_hull_meV_per_atom": 21, "magnetic_order": "none"}, "notes_on_the_results": {"notes": ["The perfect crystal gains by a distortion that a defect or a carrier set off in another calculation, so it is probably unstable at 0 K, and these numbers are for the undistorted form.", "VASP then ran HSE06 on five of the defect's structures and on the perfect cell, with the atoms held. Those are the states that were stable in r²SCAN or might become so, and the hybrid hasn't tested any other charge. The valence-band top is the perfect cell's highest level, moved by r²SCAN's step from its k-point to the true top, and the gap of 1.1 eV is HSE06's by our DFT code. These values leave out spin–orbit coupling, which narrows the ground state's gap by 0.14 eV.", "Its levels in HSE06 aren't settled, since not every run finished soundly.", "Counting from the valence-band top, the study from r²SCAN+rVV10's energies, in the same gap, has (0/−1) at 0.77 eV; (−1/−4) unsettled at 0.89 eV. Not all of that study's levels are settled.", "These further numbers aren't settled. By HSE06's own states, at +1, 0, −1 and −2, (+1/0) lies 0.14 eV above the valence-band top, and (0/−1) lies 0.21 eV below the conduction-band bottom.", "The remaining notes are on the crystal's structure and ground state.", "At its size, the gap in r²SCAN+rVV10 is typically 20 to 40% too narrow, by our tests, and can be under half the real one."], "on_the_method": {"known_error": "This sort of defect wasn't checked systematically, but donors' levels deeper than 0.1 eV were 0.3 eV from measured ones on average, and anion vacancies' 0.5 eV."}}, "run_times": {"this_property": ["Our DFT code, r²SCAN single point, 2 runs (9 atoms): 12 s (98 k-points) and 19 s (288 k-points) on 4 vCPUs (AMD EPYC).", "Our DFT code, r²SCAN single point with band energies, 3 runs (9 atoms, 200 k-points): from 18 s (bands at 6 k-points) to 24 s (bands at 79 k-points) on 4 vCPUs (AMD EPYC), summing to 65 s.", "Our DFT code, HSE06 single point with band energies (9 atoms, 128 k-points, bands at 3 k-points): 1.8 min on 16 vCPUs (Intel Xeon).", "Our DFT code, HSE06 single point (9 atoms, 128 k-points): 55 s on 16 vCPUs (Intel Xeon).", "Our DFT code, r²SCAN single point with band energies (9 atoms, 162 k-points, bands at 4 k-points): 13 s on 4 vCPUs (Intel Xeon).", "Our DFT code, r²SCAN DFPT Γ-point phonons, permittivity and Born charges with their ground state (9 atoms, 200 k-points, further k-points of its own for the field's response): 65 s on 16 vCPUs (Intel Xeon).", "pydefect, finite-size charge corrections, 43 runs: 2 to 4 s each on 4 vCPUs, summing to 2.1 min.", "Its runs, timed or not, include those on the perfect crystal, and the semilocal search for the defect's structures."]}}